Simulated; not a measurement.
{"formula": "LiMnF4·H2O", "space_group": "Pnma", "property": "orbital make-up of the electronic states", "method": {"name": "r²SCAN+U (U = 1.7 eV on Mn), with Löwdin's projections of the states", "program": "our DFT code", "known_error": "In our tests on eleven compounds of Cr to Ni, VASP's U, which acts on other orbitals than our DFT code's, gave the d states 1 to 9 points more of the valence edge, in one made the lowest empty state another band's, and moved the d states' centre up by up to 0.4 eV and the anion's p down by up to 0.6 in the five where those were compared, while another choice of orbitals often changes a share by 10 to 60% of itself."}, "notes": ["Our DFT code projects the states on free atoms' orbitals, made orthogonal by Löwdin's method, and our own script averages over energy, so counts and shares are approximate.", "A shell's centre is the mean energy of the middle 80% of its filled states, over all its element's atoms, and its marks are the means around their 10% and 90% points. Its count includes its share of the bonds, so a formally empty shell has one too.", "What a shell has below the lowest energy that is counted, as in the 2s bands of N, O and F, is left out, so its count can be short.", "Energies are from the valence-band top, and states are counted down to −12 eV. A shell may have gaps between its marks, so its centre is a mean and needn't be a level. Weight in a distant band can pull a mark far out, and the centre too.", "The U lowers the filled states of the shell that it acts on and raises the empty ones, so these figures depend on its size.", "The shares of the highest filled and the lowest empty state are means over any states that are degenerate with them. Those within 0.3 eV can differ, since a flatter band nearby can outweigh that state.", "The rest of the states lies in shells that aren't named, such as most elements' outer s, or in no orbital, as between the atoms. Most metals' empty p shells aren't projected on, so their neighbours' counts and shares take in part of that weight.", "The remaining notes are on the crystal's structure and ground state.", "In our tests on five chlorides and bromides, the gap in r²SCAN with a U was up to 1.5 eV too narrow. We have tested no fluoride, whose gap may be several eV too narrow.", "r²SCAN+U can choose the wrong magnetic order, or give one to a crystal that really has none."], "caution": "The crystal's structure or ground state is in some doubt; see the notes after the results.", "structure": {"cell": {"a": 5.321, "b": 12.256, "c": 5.422}, "sites": [["Li", "4c", 0.2084, 0.25, 0.2694], ["Mn", "4a", 0, 0, 0], ["O", "4c", 0.4503, 0.25, 0.9565], ["H", "8d", 0.1029, 0.6864, 0.3642], ["F", "8d", 0.0364, 0.6407, 0.8885], ["F", "8d", 0.2198, 0.544, 0.3163]], "relaxed_in": "r²SCAN+U (U = 1.7 eV on Mn)", "starting_structure": "a calculated one from the Materials Project"}, "values": {"filled_shells": {"Mn 3d": {"electrons_per_atom": 4.7, "centre_eV": -3.68, "lower_mark_eV": -6.0, "upper_mark_eV": -1.1}, "O 2p": {"electrons_per_atom": 5.1, "centre_eV": -3.85, "lower_mark_eV": -7.5, "upper_mark_eV": -1.5}, "H 1s": {"electrons_per_atom": 0.3, "centre_eV": -7.07, "lower_mark_eV": -7.6, "upper_mark_eV": -4.2}, "F 2p": {"electrons_per_atom": 5.7, "centre_eV": -3.8, "lower_mark_eV": -5.7, "upper_mark_eV": -2.3}}, "shares_within_0.3_eV_of_the_valence_band_top_percent": {"Mn 3d": 55, "F 2p": 40, "the rest": 4}, "shares_within_0.3_eV_of_the_conduction_band_bottom_percent": {"Mn 3d": 63, "F 2p": 32, "the rest": 4}, "shares_of_the_highest_filled_state_percent": {"Mn 3d": 55, "F 2p": 40, "the rest": 5}, "shares_of_the_lowest_empty_state_percent": {"Mn 3d": 65, "F 2p": 30, "the rest": 4}, "other_spins_edge_below_the_valence_band_top_eV": 1.4, "other_spins_edge_above_the_conduction_band_bottom_eV": 1.89, "top_and_bottom_have_opposite_spins": false}, "ground_state": {"method": "r²SCAN+U", "program": "our DFT code", "energy_above_hull_meV_per_atom": 0, "magnetic_order": "ferromagnetic", "kind_of_order_is_decided_in_this_method": false}, "notes_on_the_results": {"notes": ["The remaining notes are on the crystal's structure and ground state.", "The magnetic order is undecided, since the lowest states are too close to rank with confidence.", "The gap depends on the order: in r²SCAN+U and on the same k-points, another state, with opposed spins and no net moment, has a gap that is 0.06 eV wider.", "The electrons with a U may settle in several states, and this is the lowest that a search found in this cell."]}, "run_times": {"this_property": ["Our DFT code, r²SCAN+U single point with density of states (36 atoms, 75 k-points, 550-point k-mesh for the density of states, spin-polarised): 83 s on 16 vCPUs (AMD EPYC)."]}}